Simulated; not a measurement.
{"formula": "V4O5F7", "space_group": "P1", "property": "orbital make-up of the electronic states", "method": {"name": "r²SCAN+U (U = 1 eV on V), with Löwdin's projections of the states", "program": "our DFT code", "known_error": "In our tests on eleven compounds of Cr to Ni, VASP's U, which acts on other orbitals than our DFT code's, gave the d states 1 to 9 points more of the valence edge, in one made the lowest empty state another band's, and moved the d states' centre up by up to 0.4 eV and the anion's p down by up to 0.6 in the five where those were compared, while another choice of orbitals often changes a share by 10 to 60% of itself."}, "notes": ["Our DFT code projects the states on free atoms' orbitals, made orthogonal by Löwdin's method, and our own script averages over energy, so counts and shares are approximate.", "A shell's centre is the mean energy of the middle 80% of its filled states, over all its element's atoms, and its marks are the means around their 10% and 90% points. Its count includes its share of the bonds, so a formally empty shell has one too.", "What a shell has below the lowest energy that is counted, as in the 2s bands of N, O and F, is left out, so its count can be short.", "Energies are from the valence-band top, and states are counted down to −12 eV. A shell may have gaps between its marks, so its centre is a mean and needn't be a level. Weight in a distant band can pull a mark far out, and the centre too.", "The U lowers the filled states of the shell that it acts on and raises the empty ones, so these figures depend on its size.", "The shares of the highest filled and the lowest empty state are means over any states that are degenerate with them. Those within 0.3 eV can differ, since a flatter band nearby can outweigh that state.", "The rest of the states lies in shells that aren't named, such as most elements' outer s, or in no orbital, as between the atoms. Most metals' empty p shells aren't projected on, so their neighbours' counts and shares take in part of that weight.", "The remaining notes are on the crystal's structure and ground state.", "In our tests on five chlorides and bromides, the gap in r²SCAN with a U was up to 1.5 eV too narrow. We have tested no fluoride, whose gap may be several eV too narrow.", "r²SCAN+U can choose the wrong magnetic order, or give one to a crystal that really has none.", "A U can give moments to a compound with one d electron that really has none, as it does the metal SrVO₃, and VO₂, whose ions really pair."], "caution": "The crystal's structure or ground state is in some doubt; see the notes after the results.", "structure": {"cell": {"a": 5.267, "b": 5.145, "c": 8.829, "alpha": 90.4, "beta": 106.15, "gamma": 118.83}, "sites": [["V", "1a", 0, 0, 0], ["V", "1a", -0.0049, 0.5227, 0.4943], ["V", "1a", 0.4494, 0.2273, 0.7437], ["V", "1a", 0.5204, 0.7646, 0.253], ["O", "1a", 0.2219, 0.9328, 0.6012], ["O", "1a", 0.2101, 0.5543, 0.3889], ["O", "1a", 0.2316, 0.0633, 0.8962], ["O", "1a", 0.7075, 0.9487, 0.1346], ["O", "1a", 0.7146, 0.6033, 0.3438], ["F", "1a", 0.2036, 0.4268, 0.0982], ["F", "1a", 0.2236, 0.9232, 0.1875], ["F", "1a", 0.2219, 0.4344, 0.684], ["F", "1a", 0.726, 0.4729, 0.6374], ["F", "1a", 0.7094, 0.0848, 0.4292], ["F", "1a", 0.7237, 0.0822, 0.8402], ["F", "1a", 0.7271, 0.5806, 0.9287]], "relaxed_in": "r²SCAN+U (U = 1 eV on V)", "starting_structure": "a calculated one from the Alexandria database"}, "values": {"filled_shells": {"V 3d": {"electrons_per_atom": 2.8, "centre_eV": -3.76, "lower_mark_eV": -6.2, "upper_mark_eV": -0.1}, "O 2p": {"electrons_per_atom": 4.6, "centre_eV": -3.53, "lower_mark_eV": -5.6, "upper_mark_eV": -2.0}, "F 2p": {"electrons_per_atom": 5.6, "centre_eV": -4.54, "lower_mark_eV": -6.3, "upper_mark_eV": -2.8}}, "shares_within_0.3_eV_of_the_valence_band_top_percent": {"V 3d": 81, "F 2p": 15, "O 2p": 3, "the rest": 1}, "shares_within_0.3_eV_of_the_conduction_band_bottom_percent": {"V 3d": 75, "O 2p": 18, "F 2p": 4, "the rest": 2}, "shares_of_the_highest_filled_state_percent": {"V 3d": 81, "F 2p": 13, "O 2p": 4, "the rest": 2}, "shares_of_the_lowest_empty_state_percent": {"V 3d": 80, "O 2p": 15, "F 2p": 3, "the rest": 3}}, "ground_state": {"method": "r²SCAN+U", "program": "our DFT code", "energy_above_hull_meV_per_atom": 10, "magnetic_order": "antiferromagnetic"}, "notes_on_the_results": {"notes": ["The remaining notes are on the crystal's structure and ground state.", "The electrons with a U may settle in several states, and this is the lowest that a search found in this cell."]}, "run_times": {"this_property": ["Our DFT code, r²SCAN+U single point with density of states (32 atoms, 45 k-points, 539-point k-mesh for the density of states, spin-polarised): 7.4 min on 16 vCPUs (AMD EPYC)."]}}